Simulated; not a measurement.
{"formula": "Sb2Se3", "space_group": "Pnma", "property": "relaxed structure and ground state", "method": {"name": "PBE+D3", "program": "dft", "in_general": "The crystal is relaxed with density functional theory in a plane-wave PAW code, using PBE+D3, with spin. That is PBE, a GGA functional, with the D3(BJ) correction for dispersion forces. DFT starts from a learned potential's guess (PET-MAD or PET-OMat) where that lies near the starting structure, and from the starting structure too where the guess goes far. A few collinear magnetic orders are tried wherever a moment survives, and the relaxation keeps the starting symmetry unless such an order lowers it. All this is at 0 K, for perfectly ordered crystals, without zero-point energy, spin–orbit coupling or a Hubbard U."}, "structure": {"cell": {"a": 11.665, "b": 3.989, "c": 11.36}, "sites": [["Sb", "4c", 0.0196, 0.25, 0.1707], ["Sb", "4c", 0.3486, 0.25, 0.96], ["Se", "4c", 0.0559, 0.25, 0.6326], ["Se", "4c", 0.2162, 0.25, 0.3015], ["Se", "4c", 0.3712, 0.25, 0.5533]], "relaxed_in": "PBE+D3", "starting_structure": "a measured one from the Crystallography Open Database", "before_relaxation": {"space_group": "Pnma", "cell": {"a": 11.68, "b": 3.98, "c": 11.58}, "sites": [["Sb", "4c", 0.0305, 0.25, 0.172], ["Sb", "4c", 0.3522, 0.25, 0.9603], ["Se", "4c", 0.0534, 0.25, 0.6268], ["Se", "4c", 0.2132, 0.25, 0.3065], ["Se", "4c", 0.3698, 0.25, 0.5566]]}}, "values": {"volume_Å3_per_atom": 26.43, "density_g_per_cm3": 6.04, "formation_energy_eV_per_atom": -0.265, "band_gap_eV": 0.81, "least_direct_gap_eV": 0.84, "magnetic_order": "none"}, "measured": ["Measured at an unlisted temperature: a = 11.680 Å, b = 3.980 Å and c = 11.580 Å (Zeitschrift für anorganische und allgemeine Chemie 263, 280, 1953; COD 1537807). The relaxed volume is 1.8% smaller. In the measured cell, the relaxed fractional coordinates put every atom within 0.13 Å of its measured place."], "notes_on_the_results": {"notes": ["Relaxed Sb₂Se₃: space group Pnma, 20 atoms in the primitive cell, 26.43 Å³ per atom, 6.04 g/cm³", "Neighbours: Sb1 has 6 Se (3 at 2.72 to 2.73 and 3 at 3.08 to 3.12 Å) [1 more Se at 3.55 Å]. Sb2 has 7 Se (5 at 2.64 to 3.01 and 2 at 3.42 Å). Se1 has 5 Sb (1 at 2.64, 2 at 3.01 and 2 at 3.12 Å). Se2 has 3 Sb (1 at 2.73 and 2 at 2.79 Å). Se3 has 5 Sb (2 at 2.72, 1 at 3.08 and 2 at 3.42 Å, the nearest two 94° apart). The shortest Sb–Sb distance is 3.99 Å.", "The strongest bonds, judged by their lengths, form layers, and the shortest contact between those is Se–Se at 3.38 Å.", "Formation energy: −0.265 eV per atom, from rhombohedral Sb (space group R-3m) and trigonal Se (space group P3_121).", "Magnetism: no moments survive from a start with parallel spins.", "Band gap (PBE+D3): 0.81 eV, indirect, from a point near k = (0, 0, 0.19) to a point near k = (0.33, 0.29, 0). The least direct gap is 0.84 eV, at a point near k = (0, 0, 0.19). Here k is in the reciprocal axes of the conventional cell."]}, "run_times": {"this_calculation": ["PBE+D3 single point (20 atoms, 20 k-points, spin-polarised): 41 s on 4 vCPUs (Intel Xeon).", "PBE+D3 relaxation, 2 runs (20 atoms, 20 k-points): 50 s (2 steps) and 2.9 min (12 steps) on 4 vCPUs (Intel Xeon).", "PBE+D3 relaxation (20 atoms, 84 k-points, 4 steps): 50 s on 16 vCPUs (Intel Xeon).", "PBE+D3 single point with band energies, 2 runs (20 atoms, 40 k-points): 33 s (bands at 31 k-points) and 48 s (bands at 66 k-points) on 16 vCPUs (Intel Xeon).", "s-dftd3, D3 dispersion energies at several volumes (20 atoms): 1 s on 4 vCPUs (AMD EPYC).", "Together these used 53 vCPU-minutes."]}}